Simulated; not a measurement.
{"formula": "CsNaTe", "space_group": "P4/nmm", "property": "band gap", "method": {"name": "HSE06, without phonons or spin–orbit coupling, but for the values that name the coupling", "program": "dft", "known_error": "In our tests on 150 semiconductors to which it gave 1 to 4 eV, HSE06 missed the measured gap by 0.3 eV on average, and was up to about 1 eV too narrow in ionic ones."}, "notes": ["The change that spin–orbit coupling makes to the gap is from HSE06 made self-consistent with it.", "In our tests on 16 gaps under 4 eV, HSE06 with the coupling was 0.2 eV narrower than measured on average, and it can be 1 eV narrower in an ionic crystal."], "caution": "The crystal's structure or ground state is in some doubt; see the notes after the results.", "values": {"band_gap_eV": 2.9, "gap_type": "indirect", "valence_top_at": "Z", "conduction_bottom_at": "Γ", "least_direct_gap_eV": 2.99, "least_direct_gap_at": "Γ", "band_gap_with_spin_orbit_eV": 2.62, "least_direct_gap_with_spin_orbit_eV": 2.73}, "structure": {"origin_choice": 2, "cell": {"a": 5.278, "c": 8.508}, "sites": [["Cs", "2c", 0.25, 0.25, 0.3449], ["Na", "2a", 0.75, 0.25, 0], ["Te", "2c", 0.25, 0.25, 0.7998]], "relaxed_in": "r²SCAN+rVV10", "starting_structure": "a calculated one from the Materials Project"}, "ground_state": {"method": "r²SCAN+rVV10", "program": "dft", "energy_above_hull_meV_per_atom": 0, "band_gap_eV": 2.6, "band_gap_with_spin_orbit_eV": 2.35, "magnetic_order": "none"}, "notes_on_the_results": {"notes": ["The remaining notes are on the crystal's structure and ground state.", "Learned potentials relaxed some other structures of this formula and put them higher, and DFT didn't calculate them, so one may still be lower."]}, "run_times": {"this_property": ["HSE06 single point with band energies, 2 runs (6 atoms): 13 s (18 k-points, bands at 1 k-point) and 17 s (75 k-points, bands at 4 k-points) on 16 vCPUs (AMD EPYC).", "HSE06+SOC single point with band energies (6 atoms, 18 k-points, bands at 1 k-point): 45 s on 16 vCPUs (AMD EPYC).", "Together these used 20 vCPU-minutes."]}}